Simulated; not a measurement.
{"formula": "KAgO", "space_group": "I4/mmm", "property": "point defect", "of": {"defect": "interstitial O"}, "method": {"name": "r²SCAN supercell at one k-point, searched from several starting structures in PBEsol, corrected for its size, and set against HSE06's band edges", "program": "VASP 6.6.1, with our DFT code for the band edges and the permittivity, our DFT code for the search for higher spins, and pydefect 0.10.1 for the correction"}, "notes": ["Charges from +2 to −2 were calculated, in a supercell of 48 atoms whose images lie 10.9 Å apart. There, at one mean-value k-point, away from Γ, VASP relaxed 15 defect structures with PBEsol, and then, with r²SCAN, the best at each charge that the defect held. A relaxation stops, often at its first step in the second functional, once it is predicted to gain under 4 meV more in the first or 8 meV in the second, and that gain is counted. One that runs out of steps may have up to 50 meV left. The size correction (after Kumagai and Oba) uses a static permittivity of 5.0 to 6.3 by axis.", "O₂ is taken as no richer than at 1000 K and 1 bar, and all else is at 0 K.", "The remaining notes are on the crystal's structure and ground state.", "r²SCAN puts Cu's and Ag's filled d levels too high, so such a compound's gap is typically 0.8 to 1.5 eV too narrow, and can close."], "caution": "Some of these results are doubtful; see the notes after them.", "structure": {"cell": {"a": 9.837, "c": 5.447}, "sites": [["K", "8i", 0.3213, 0, 0], ["Ag", "8h", 0.3513, 0.3513, 0], ["O", "8j", 0.2049, 0.5, 0]], "relaxed_in": "r²SCAN", "starting_structure": "a measured one from the Crystallography Open Database"}, "values": {"host_band_gap_eV": 2.94, "stable_charges": null, "transition_levels": [{"charges": "+1/0", "above_valence_band_eV": null, "below_conduction_band_eV": null}, {"charges": "0/-1", "above_valence_band_eV": 1.17, "below_conduction_band_eV": 1.77}], "formation_energy_with_fermi_level_at_valence_band_top_eV": {"+1": null, "0": 1.98, "-1": 3.15, "-2": 6.14}, "formation_energy_with_fermi_level_in_mid_gap_eV": 1.68, "growth_for_these_energies": {"favours_the_defect": "most", "chemical_potentials_from_elements_at_0_K_eV": {"O": -1.1}, "in_equilibrium_with": ["O₂ gas at 1000 K and 1 bar"]}, "opposite_growth": {"chemical_potentials_from_elements_at_0_K_eV": {"O": -1.55}, "in_equilibrium_with": ["elemental Ag", "solid K₃AgO₂ from the Materials Project"], "adds_to_formation_energy_eV": 0.45}, "unpaired_electrons": {"+1": 1, "0": null, "-1": 1}}, "ground_state": {"method": "r²SCAN", "program": "our DFT code", "energy_above_hull_meV_per_atom": 0, "magnetic_order": "none"}, "notes_on_the_results": {"notes": ["Aligned by the mean electrostatic potential, HSE06's valence-band top lies 0.75 eV below r²SCAN's, and its conduction-band bottom 0.31 eV above r²SCAN's, whose gap is 1.88 eV with the supercell's settings. Unless it is said below, a deep level stays put while those edges move, so its depth changes by that edge's shift.", "At a charge of −1, with one unpaired electron and 88% of the atoms' spin on one O, it has 4 K at 2.92 to 2.96 Å and 4 Ag at 3.11 to 3.17 Å. At a charge of 0, it has 1 O at 1.50 Å, and one O atom has moved 0.8 Å away from it. At a charge of +1, with one unpaired electron and 71% of the atoms' spin on one O and two Ag, it has 4 Ag at 2.16 to 2.29 Å.", "From its element at 0 K, whatever else that would form, it costs 1.10 eV less.", "Where a closed shell's last filled and first empty orbitals lay close in energy and were at least partly localised, our DFT code relaxed it in r²SCAN both without spin and as a triplet. For the charge of +2, where they lay 0.03 eV apart, the triplet puts a hole into the valence band, and so isn't counted as a state of the defect; its total energy is 0.11 eV lower than the closed shell's. With the true, wider gap the defect might hold such a triplet, so the spin at +2 is unsure in r²SCAN. No state with opposed spins and no net moment was sought.", "At a charge of 0 the defect can capture an electron from the conduction-band bottom, which frees 1.77 eV. Its luminescence isn't settled, since with the atoms held the charge of −1 didn't stay on the defect, so these numbers are only for information. The atoms then rearrange, by 25.1 amu^½ Å in mass-weighted distance, and give 2.17 eV to phonons, which is more than that, so it gives off no light. Of that relaxation, 0.04 eV is the correction for the cell's size, mostly for the ions' polarisation beyond it. The motion and its forces are only those within the cell. An atom moves by 1.5 Å or more, so that distance is too long if a like site lies nearer. By the forces that set off that motion, the phonons' mean energy is 4 meV, and so the Huang–Rhys factor is 484. The two states' parabolas cross 0.02 eV up, which is the classical barrier to capture without light. Any error in HSE06's gap passes into these energies.", "The spin isn't settled, since with two unpaired electrons the charge of 0 lies only about 0.03 eV higher than with none.", "This method gives each carrier all of its band edge's move from r²SCAN to HSE06, or none of it, though a carrier may really take a part. Carriers that several atoms near the defect share are given none, which may leave the calculated state too low at a charge of +2 and +1. So the energy at a charge of +2 or +1 turns on that, and isn't settled. That leaves the list of stable charges and the level (+1/0) unsettled.", "These numbers aren't settled, and are only for information. The charges that came out stable are +1, 0 and −1. With the Fermi level at the valence-band top, the formation energy came out at 1.62 eV at a charge of +2 and 1.57 eV at +1. Counted from the valence-band top, the runs put the level (+1/0) at 0.40 eV.", "Each charge's spin was chosen at a k-point that splits degenerate levels, and in PBEsol unless another came close there or a triplet was run as above, so a higher one may be the true one. Only its likeliest places were calculated, so a lower one may have been missed. Only the nearest neighbours are listed, so longer bonds may be left out. HSE06 often makes so wide a gap too narrow, by a few tenths of an eV or, in the widest, by over 2 eV, so levels may lie further from one edge or both than is given, and one just inside the true gap may be missed. The edges' error also passes into the formation energies of charged states, and of those with a shallow or localised carrier."], "on_the_method": {"known_error": "This sort of defect wasn't checked systematically, but donors' levels deeper than 0.1 eV were 0.4 eV from measured ones on average, and anion vacancies' 0.6 eV; formation energies were 0.5 eV off for Schottky and Frenkel pairs, nearly all in halides, and a like calculation of neutral oxygen vacancies was 0.8 eV off."}}, "run_times": {"this_property": ["Our DFT code, r²SCAN single point (12 atoms, 45 k-points): 5 s on 4 vCPUs (Intel Xeon).", "Our DFT code, HSE06 single point with band energies (12 atoms, 45 k-points, bands at 2 k-points): 47 s on 16 vCPUs (Intel Xeon).", "Our DFT code, r²SCAN single point with band energies (12 atoms, 81 k-points, bands at 4 k-points): 7 s on 4 vCPUs (Intel Xeon).", "Our DFT code, r²SCAN DFPT Γ-point phonons, permittivity and Born charges with their ground state (12 atoms, 81 k-points, further k-points of its own for the field's response): 36 s on 16 vCPUs (AMD EPYC).", "pydefect, finite-size charge corrections, 16 runs: 1 to 3 s each on 4 vCPUs, summing to 31 s.", "Our DFT code, r²SCAN relaxation of a supercell's atoms, to compare its spins, 2 runs (49 atoms, 1 k-point, 3 steps): 96 s and 3.4 min (spin-polarised) on 4 vCPUs (Intel Xeon).", "Its runs, timed or not, include those on the perfect crystal, and any on an element, but not those behind its hull of competing phases."]}}